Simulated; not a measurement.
{"material": "amorphous SiO₂/largely crystalline HfO₂ with an oxide layer of Ac, at 3.6×10¹⁴ cations/cm²", "family": "thinner and thicker dipole layers between amorphous silica and largely crystalline hafnia", "design": {"dopant": "Ac", "codopant": null, "share": 50, "cations": 4}, "added_cations_1e14_per_cm2": {"Ac": 3.63}, "method": "Learned potentials made this structure. NEP89 quenched the two films, and PET-MAD relaxed them, and then, with every mass set to 25 u, melted the middle of the stack at 5000 K, held it at 3200 K for 4.5 ps, cooled it to 1400 K in 9 ps and then to 100 K, and relaxed it. r²SCAN at 500 eV (PAW, Γ point, dipole correction) then relaxed it for up to 12 steps, towards 0.12 eV/Å. Atoms tagged 0 stayed where the potentials put them, and those tagged 2 moved as one body. The undoped stacks' and crystalline oxides' values were calculated beforehand in the DFT code, with the same PAW files. A threshold shift is the vacuum step of a blank, which is the same stack with a layer of HfO₂, less this stack's. The blank's layer has as many cations as this one. What HSE06 adds to the blank is taken from a blank with eight. No cell was tested for whether bonds still join the silica to the hafnia.", "check_against_measurements": "At this dose the method failed its check. With La, Al and Y, mean shifts from the blank were 0.165 V off, where predicting no shift gives 0.166, though the three came out in the measured order. From the stack with no layer, which wasn't the check's zero, they were 0.05 V off. The measured values were interpolated or scaled from other doses, and the other elements and quantities are unchecked at this one. No measured shift was compared for Ac.", "limits": "There is no silicon channel, gate metal or fixed charge, and the layer was put at the interface by hand. The potentials have no explicit long-range electrostatics. PET-MAD's energies favour large dipoles more than r²SCAN's do, so it probably exaggerates differences between layers. The slab's free faces can set its gap. The melt's height is fixed by an assumed volume for each oxide, which the added thickness mostly repeats.", "note": "This is one small glass. Its step scatters from glass to glass by 0.6 to 1.2 V, depending on the layer, so only the mean of many is a prediction. A state's shares are as the DFT code divides it among the atoms, and another division would give other shares.", "zero_of_the_shifts": "The blank only adds HfO₂ to HfO₂, which should shift nothing, yet its vacuum step lies 0.21 ± 0.05 V from that of the stack with no layer, for an unknown cause. So the zero of these shifts is unsure by about that much, and those from the blank were mostly more negative than the measured ones.", "threshold_shift_of_all_cells_V": {"mean": -0.321, "standard_error": 0.074, "cells": 128, "mean_from_the_stack_with_no_layer": -0.108}, "r2SCAN": {"vacuum_step_hafnia_less_silica_eV": -2.214, "slab_gap_eV": 3.26, "highest_filled_state_shares": {"Si": 0.04, "O": 0.95, "Hf": 0.0, "Ac": 0.01}, "lowest_empty_state_shares": {"Si": 0.0, "O": 0.39, "Hf": 0.61, "Ac": 0.0}, "threshold_shift_V": 0.05, "largest_force_left_eV_per_angstrom": 0.112, "dopants": {"Ac": {"effective_coordination_number": 6.02, "oxygen_bond_angstrom": 2.549, "share_of_its_oxygens_on_Si": 0.3, "share_of_its_oxygens_on_Hf": 0.8}}, "Si_O_Si_bridges": 42, "oxygens_on_one_Si": 11, "O_O_bonds": 0}, "structure_from_the_learned_potentials": {"cell_angstrom": [10.5, 10.5, 28.0], "elements": "Si Si O O Si O Si O O O O O Si O O O Si O O O O Si O O Si O O O O O Si O O O O O O Si O O Si O O O Si O O O O O O Si O Si O O O Si O Si Si O Si Si Si Si Si O Si O Si O O O O Hf O Hf O O Hf O O Hf Hf Hf O Hf Hf O Hf O O O O O O O O Hf Hf O O O Hf Hf O Hf O O O O O Hf O O Hf Hf O O O Hf O O O O O Hf O O O Hf Hf O O O O Hf Hf Hf O O O O Ac O O O Ac Ac O O O Ac", "tags": "1110110010101001010011110011100110001110111001110010000001111010000001102221222211111211211112222121222122122211211222111121112111222122112121211111111111", "positions_angstrom": [[8.597, 8.845, 10.961], [9.022, 5.662, 12.871], [9.361, 7.829, 9.983], [8.092, 8.083, 7.787], [0.265, 2.997, 9.087], [8.72, 8.476, 12.495], [3.524, 4.917, 7.812], [3.116, 3.634, 6.868], [1.8, 9.621, 9.993], [4.098, 6.416, 5.321], [2.997, 3.168, 11.069], [0.769, 2.7, 5.892], [0.868, 9.782, 11.307], [2.774, 8.664, 6.291], [2.64, 6.227, 7.454], [7.752, 1.435, 9.661], [5.498, 5.743, 5.953], [0.84, 4.343, 9.813], [1.29, 6.825, 5.365], [4.812, 10.078, 5.885], [4.421, 8.745, 10.471], [2.296, 4.564, 10.531], [10.495, 6.307, 13.197], [3.665, 0.687, 10.806], [6.309, 0.128, 6.079], [5.06, 5.32, 7.459], [5.878, 8.098, 12.707], [2.122, 5.745, 11.652], [3.407, 4.884, 9.408], [6.863, 2.955, 7.522], [2.055, 2.389, 6.848], [5.206, 2.136, 9.362], [0.926, 8.278, 11.88], [10.346, 6.828, 7.706], [1.585, 2.335, 8.406], [8.13, 5.674, 8.8], [1.165, 0.492, 12.237], [8.893, 1.296, 10.772], [5.103, 2.3, 12.154], [6.619, 6.899, 5.897], [7.887, 1.426, 13.821], [10.145, 2.171, 10.317], [6.314, 6.86, 10.382], [3.594, 10.123, 8.32], [2.75, 7.057, 6.06], [9.305, 4.105, 13.237], [6.486, 4.327, 10.825], [7.078, 9.285, 10.625], [6.418, 1.572, 5.32], [9.166, 7.465, 5.465], [8.373, 1.52, 12.259], [3.431, 10.082, 6.714], [10.021, 4.987, 5.954], [7.791, 7.989, 6.18], [2.642, 0.963, 6.35], [6.151, 4.342, 5.346], [6.517, 0.387, 7.664], [1.394, 6.903, 12.629], [9.63, 10.195, 10.768], [3.403, 9.88, 9.883], [4.353, 2.173, 10.757], [9.66, 3.036, 7.875], [7.324, 5.556, 10.29], [9.029, 7.041, 8.626], [10.364, 6.546, 6.095], [6.956, 3.012, 5.889], [6.589, 1.735, 8.549], [8.534, 3.008, 5.493], [9.867, 3.431, 6.3], [1.357, 6.917, 18.812], [5.851, 8.24, 11.101], [7.341, 9.453, 5.626], [5.868, 7.062, 22.674], [8.26, 8.811, 20.667], [3.06, 0.061, 22.622], [2.698, 3.739, 15.97], [5.539, 1.812, 20.863], [9.677, 0.058, 21.152], [5.867, 0.062, 22.674], [3.011, 8.813, 20.665], [2.626, 8.702, 15.285], [8.971, 4.288, 16.25], [1.726, 3.565, 18.183], [2.594, 1.708, 18.553], [7.27, 3.224, 16.224], [7.012, 8.811, 22.252], [6.037, 4.697, 16.058], [7.237, 1.691, 18.769], [4.426, 7.062, 21.148], [6.27, 1.537, 16.904], [2.269, 8.767, 18.515], [6.821, 2.609, 14.235], [9.059, 1.822, 14.918], [5.539, 5.311, 20.862], [3.01, 1.813, 20.665], [0.618, 0.058, 22.678], [3.01, 5.315, 20.665], [3.41, 1.88, 16.772], [8.308, 3.563, 22.626], [5.578, 5.223, 18.028], [1.763, 5.309, 22.252], [5.867, 3.563, 22.676], [0.288, 8.81, 20.864], [3.647, 8.76, 17.139], [7.013, 5.311, 22.253], [1.763, 1.809, 22.252], [2.404, 7.31, 13.821], [7.012, 1.811, 22.253], [0.618, 3.56, 22.68], [3.058, 3.561, 22.621], [3.646, 5.279, 16.972], [9.168, 8.642, 18.085], [8.26, 1.813, 20.668], [7.528, 8.39, 14.047], [8.993, 8.257, 15.369], [3.06, 7.062, 22.624], [9.676, 7.059, 21.153], [4.427, 3.563, 21.148], [8.889, 1.499, 17.87], [6.954, 3.683, 18.294], [3.682, 3.664, 14.296], [2.621, 5.352, 18.692], [0.288, 5.31, 20.866], [6.577, 10.376, 19.06], [1.193, 8.347, 16.715], [7.005, 6.623, 18.259], [0.287, 1.81, 20.868], [4.983, 10.432, 16.906], [4.288, 3.797, 19.085], [3.989, 0.188, 18.881], [0.62, 7.059, 22.677], [1.764, 8.808, 22.252], [9.676, 3.559, 21.153], [1.338, 0.114, 18.392], [8.309, 7.062, 22.627], [8.309, 0.06, 22.625], [1.317, 2.42, 15.061], [7.278, 8.582, 18.457], [4.427, 0.063, 21.15], [10.247, 3.604, 14.887], [5.538, 8.812, 20.862], [7.804, 6.231, 13.799], [8.26, 5.314, 20.668], [6.449, 9.09, 16.701], [10.038, 10.363, 16.371], [4.251, 6.727, 19.051], [1.035, 4.958, 15.712], [1.464, 10.129, 14.818], [5.635, 4.43, 13.145], [9.872, 6.612, 16.823], [8.594, 5.757, 11.324], [4.172, 10.119, 15.058], [7.449, 10.418, 14.142], [2.954, 1.259, 13.603]]}, "structure_after_r2SCAN": {"cell_angstrom": [10.5, 10.5, 28.0], "elements": "Si Si O O Si O Si O O O O O Si O O O Si O O O O Si O O Si O O O O O Si O O O O O O Si O O Si O O O Si O O O O O O Si O Si O O O Si O Si Si O Si Si Si Si Si O Si O Si O O O O Hf O Hf O O Hf O O Hf Hf Hf O Hf Hf O Hf O O O O O O O O Hf Hf O O O Hf Hf O Hf O O O O O Hf O O Hf Hf O O O Hf O O O O O Hf O O O Hf Hf O O O O Hf Hf Hf O O O O Ac O O O Ac Ac O O O Ac", "tags": "1110110010101001010011110011100110001110111001110010000001111010000001102221222211111211211112222121222122122211211222111121112111222122112121211111111111", "positions_angstrom": [[8.569, 8.723, 11.03], [9.015, 5.519, 12.872], [9.36, 7.752, 10.014], [8.092, 8.083, 7.787], [0.242, 2.926, 9.088], [8.686, 8.332, 12.54], [3.524, 4.917, 7.812], [3.116, 3.634, 6.868], [1.784, 9.476, 9.966], [4.098, 6.416, 5.321], [3.036, 3.076, 11.023], [0.769, 2.7, 5.892], [0.865, 9.639, 11.298], [2.774, 8.664, 6.291], [2.64, 6.227, 7.454], [7.75, 1.383, 9.638], [5.498, 5.743, 5.953], [0.799, 4.252, 9.839], [1.29, 6.825, 5.365], [4.812, 10.078, 5.885], [4.392, 8.649, 10.485], [2.285, 4.436, 10.494], [10.484, 6.184, 13.207], [3.64, 0.588, 10.766], [6.309, 0.128, 6.079], [5.06, 5.32, 7.459], [5.861, 7.843, 12.686], [2.074, 5.605, 11.588], [3.378, 4.837, 9.389], [6.863, 2.955, 7.522], [2.055, 2.389, 6.848], [5.172, 2.082, 9.301], [0.964, 8.135, 11.888], [10.346, 6.828, 7.706], [1.585, 2.335, 8.406], [8.13, 5.674, 8.8], [1.198, 0.344, 12.217], [8.899, 1.155, 10.724], [5.164, 2.104, 12.068], [6.619, 6.899, 5.897], [7.784, 1.146, 13.708], [10.165, 2.014, 10.276], [6.236, 6.753, 10.288], [3.594, 10.123, 8.32], [2.75, 7.057, 6.06], [9.335, 3.942, 13.117], [6.49, 4.21, 10.742], [7.053, 9.151, 10.654], [6.418, 1.572, 5.32], [9.166, 7.465, 5.465], [8.357, 1.353, 12.204], [3.431, 10.082, 6.714], [10.021, 4.987, 5.954], [7.791, 7.989, 6.18], [2.642, 0.963, 6.35], [6.151, 4.342, 5.346], [6.517, 0.387, 7.664], [1.382, 6.722, 12.574], [9.618, 10.066, 10.775], [3.382, 9.77, 9.862], [4.353, 2.066, 10.707], [9.66, 3.036, 7.875], [7.284, 5.486, 10.252], [9.029, 7.041, 8.626], [10.364, 6.546, 6.095], [6.956, 3.012, 5.889], [6.589, 1.735, 8.549], [8.534, 3.008, 5.493], [9.867, 3.431, 6.3], [1.368, 6.368, 18.553], [5.826, 8.096, 11.093], [7.341, 9.453, 5.626], [5.808, 6.36, 22.507], [8.2, 8.108, 20.5], [3.0, -0.641, 22.455], [2.656, 3.199, 15.815], [5.479, 1.109, 20.696], [9.617, -0.644, 20.985], [5.807, -0.64, 22.508], [2.95, 8.11, 20.498], [2.829, 8.26, 15.157], [9.059, 3.855, 16.109], [1.695, 2.968, 17.979], [2.769, 1.223, 18.364], [7.396, 2.737, 16.179], [6.951, 8.108, 22.085], [6.128, 4.229, 16.028], [7.173, 1.107, 18.601], [4.366, 6.359, 20.981], [6.26, 1.015, 16.742], [2.31, 8.257, 18.324], [6.803, 2.353, 14.195], [8.985, 1.451, 14.81], [5.479, 4.608, 20.695], [2.95, 1.11, 20.498], [0.558, -0.644, 22.511], [2.95, 4.612, 20.498], [3.445, 1.297, 16.532], [8.248, 2.86, 22.459], [5.558, 4.624, 17.92], [1.703, 4.606, 22.086], [5.807, 2.86, 22.509], [0.228, 8.108, 20.698], [3.798, 8.182, 17.039], [6.953, 4.608, 22.086], [1.703, 1.107, 22.085], [2.476, 6.927, 13.733], [6.952, 1.108, 22.086], [0.558, 2.857, 22.513], [2.998, 2.859, 22.454], [3.637, 4.667, 16.872], [9.26, 8.048, 17.927], [8.2, 1.11, 20.501], [7.447, 8.21, 14.149], [9.136, 8.265, 15.184], [3.0, 6.36, 22.457], [9.615, 6.357, 20.986], [4.367, 2.86, 20.981], [8.81, 1.164, 17.664], [6.89, 3.091, 18.252], [3.694, 3.224, 14.198], [2.531, 4.774, 18.527], [0.228, 4.607, 20.699], [6.576, 9.706, 18.686], [1.327, 7.967, 16.531], [6.935, 6.044, 18.181], [0.227, 1.107, 20.7], [5.141, 9.82, 16.786], [4.192, 2.974, 18.929], [4.044, -0.423, 18.758], [0.559, 6.357, 22.51], [1.704, 8.106, 22.084], [9.616, 2.857, 20.986], [1.433, -0.388, 18.268], [8.249, 6.359, 22.46], [8.249, -0.642, 22.458], [1.251, 1.89, 14.975], [7.384, 7.942, 18.193], [4.367, -0.64, 20.982], [10.251, 3.167, 14.686], [5.478, 8.11, 20.695], [7.914, 6.053, 13.956], [8.2, 4.611, 20.5], [6.602, 8.419, 16.331], [10.337, 10.13, 16.149], [4.203, 6.035, 18.932], [1.095, 4.484, 15.43], [1.734, 9.694, 14.625], [5.662, 4.211, 13.131], [10.006, 6.309, 16.291], [8.481, 5.72, 11.373], [4.402, 9.563, 14.928], [7.203, 10.197, 13.959], [3.205, 0.841, 13.516]]}, "run_times": ["melt and quench of 2 cells with the learned potential PET-MAD, 64 runs (154 atoms): 1,925 to 4,629 s each on 4 vCPUs (AMD EPYC, Intel Xeon).", "r²SCAN relaxation, 128 runs (154 atoms): 229 to 1,231 s each on 16 vCPUs (AMD EPYC, Intel Xeon).", "HSE06 single point, 4 runs (154 atoms): 626 to 1,275 s each on 16 vCPUs (AMD EPYC)."]}